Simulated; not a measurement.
{"formula": "BaCo6As4", "space_group": "I4/mmm", "property": "relaxed structure and formation energy", "method": {"name": "r²SCAN", "program": "dft", "known_error": "On compounds other than oxides and halides in our tests, it missed measured formation enthalpies by 0.06 eV per atom and volumes by 1.6% on average. Its competing phases and elements may have used any of our builds. Put on one zero, their energies agreed within 0.13 meV per atom in nine of ten, but about one magnetic run in fifty ended in another state."}, "notes": ["A learned potential took the relaxation's first steps, and DFT finished it. No distortion of lower symmetry was looked for, except any that an order of spins or orbitals brings, so the crystal may be unstable against one.", "The hull is built from a list of measured and predicted phases of these elements, in the same method. Most of those were relaxed by a learned potential and then loosely by DFT, which in a few left the potential's cell as it was.", "In our tests the cohesive energies of 22 transition metals missed by 0.4 eV per atom on average, and a compound carries its elements' errors in proportion.", "The states at the Fermi level are averaged over about 0.1 eV.", "A label such as Co1 counts that element's sites, in the structure's order.", "The formation energy is relative to bcc Ba, ferromagnetic fcc Co (lower in r²SCAN than its usual form) and black As (not its usual form).", "Our list of phases has no other structure of this formula, so none was compared.", "r²SCAN puts the magnetic metals Cr, Fe and Co too low in energy beside many of their compounds, so one that has been made can seem unstable, most of all where that element is among its competing phases. In our tests, the formation energies of CoSb, Co₂P, Zr₂Co, HfCo₂, FeGe, FeSi and Cr₃Si lay about 0.1 to 0.2 eV per atom above measured ones, but those of Pt's alloys with Cr or Fe (CrPt₃, FePt, FePt₃ and Fe₃Pt) lay about as far below."], "structure": {"cell": {"a": 3.791, "c": 23.811}, "sites": [["Ba", "2a", 0, 0, 0], ["Co", "4d", 0, 0.5, 0.25], ["Co", "8g", 0, 0.5, 0.1376], ["As", "4e", 0, 0, 0.1945], ["As", "4e", 0, 0, 0.416]], "relaxed_in": "r²SCAN", "before_relaxation": {"source": "a calculated one from the Alexandria database", "space_group": "I4/mmm", "cell": {"a": 3.838, "c": 23.942}, "sites": [["Ba", "2a", 0, 0, 0], ["Co", "4d", 0, 0.5, 0.25], ["Co", "8g", 0, 0.5, 0.137], ["As", "4e", 0, 0, 0.1943], ["As", "4e", 0, 0, 0.4169]]}}, "values": {"formation_energy_eV_per_atom": -0.263, "energy_above_hull_meV_per_atom": 100, "cohesive_energy_eV_per_atom": 4.07, "band_gap_eV": 0.0, "states_at_fermi_level_per_eV_per_atom": 0.43, "unenhanced_sommerfeld_coefficient_mJ_per_K2_per_mol_of_atoms": 1.02, "density_g_per_cm3": 7.67, "volume_Å3_per_atom": 15.56, "magnetic_order": "none", "dimensions_of_bonding": 3, "is_polar": false, "nearest_neighbours_Å": {"Co–As": 2.29, "Ba–As": 3.34}, "neighbours": {"Ba": "8 As at 3.34 Å [BaAs₈ cube]", "Co1": "4 As at 2.31 Å and 6 Co at 2.68 Å [CoAs₄ tetrahedron]", "Co2": "4 As (2 at 2.29 and 2 at 2.33 Å) and 5 Co at 2.68 Å [CoAs₄ tetrahedron]", "As1": "8 Co (4 at 2.31 and 4 at 2.33 Å)", "As2": "4 Co at 2.29 Å and 4 Ba at 3.34 Å"}, "shortest_distances_of_other_pairs_Å": {"Ba–Co": 3.78, "Ba–Ba": 3.79}, "lowest_mixture_of_other_formulas": [{"formula": "BaCo2As2", "space_group": "I4/mmm", "share_of_atoms": 0.455, "formation_energy_eV_per_atom": -0.632, "structure_is_from": "the Materials Project"}, {"formula": "CoAs2", "space_group": "P2_1/c", "share_of_atoms": 0.273, "formation_energy_eV_per_atom": -0.277, "structure_is_from": "the Materials Project"}, {"formula": "Co", "share_of_atoms": 0.273}], "energy_above_that_mixture_meV_per_atom": 100}, "notes_on_the_results": {"notes": ["Through its 8 As, Ba shares faces with 4 Ba, edges with 4 Ba and 8 Co, and corners with 16 Co. Through its 4 As, Co1 shares edges with 6 Co, and corners with 16 Co (Co–As–Co 109 to 179°). Through its 4 As, Co2 shares edges with 2 Ba and 5 Co, and corners with 4 Ba and 10 Co (Co–As–Co 109 to 179°).", "No lower state came from starting with parallel or opposed spins."]}, "run_times": {"relaxation_and_ground_state": ["The learned potential PET-OMat, first guess at the structure, which DFT may not use (11 atoms): 10 s on 4 vCPUs (Intel Xeon).", "r²SCAN single point, 8 runs (11 atoms): from 12 s (49 k-points, spin-polarised) to 65 s (256 k-points, spin-polarised, light settings) on 4 vCPUs (AMD EPYC), summing to 4.1 min.", "r²SCAN single point, 2 runs (22 atoms, 128 k-points, spin-polarised, light settings): 15 to 25 s each on 16 vCPUs (AMD EPYC).", "r²SCAN relaxation (11 atoms, 256 k-points, 5 steps): 8 s on 16 vCPUs (AMD EPYC).", "r²SCAN single point with band energies (11 atoms, 256 k-points, bands at 119 k-points): 15 s on 16 vCPUs (AMD EPYC).", "Together these used 34 vCPU-minutes."]}}